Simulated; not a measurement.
{"formula": "Ti4Cr2Ge5", "space_group": "Ibam", "property": "magnetic moments under pressure", "method": {"name": "r²SCAN, from cells of slightly less and more volume with the shape and atoms relaxed, at 0 K", "program": "dft", "known_error": "In our tests of r²SCAN on three strongly magnetic metals, the net moment's fall with pressure was within 12% of the measured one in two of them, but three times too small in YFe₂, and in 29 crystals whose d ln m/d ln V was 1 or more, another meta-GGA found no magnetic order in half, and typically differed by a factor of two in the rest."}, "notes": ["The remaining notes are on the crystal's structure and ground state.", "r²SCAN can give a metal moments that are too large, or that the real one lacks, and can choose the wrong order."], "structure": {"cell": {"a": 7.903, "b": 16.605, "c": 5.074}, "sites": [["Ti", "8j", 0.108, 0.1421, 0], ["Ti", "8j", 0.2406, 0.4368, 0], ["Cr", "8g", 0, 0.3076, 0.25], ["Ge", "4a", 0, 0, 0.25], ["Ge", "8j", 0.0956, 0.5706, 0], ["Ge", "8j", 0.2003, 0.7869, 0]], "relaxed_in": "r²SCAN", "starting_structure": "a calculated one from the Materials Project"}, "values": {"log_moment_slope_with_log_volume": 2.51, "hydrostatic_bulk_modulus_GPa": 118}, "ground_state": {"method": "r²SCAN", "program": "dft", "energy_above_hull_meV_per_atom": 0, "magnetic_order": "antiferromagnetic"}, "notes_on_the_results": {"notes": ["With 2% less and more volume (steps of 0.02 in ln V), and the shape and atoms relaxed, in the same magnetic order, the pressure changes by +2.46 and −2.27 GPa, which is a bulk modulus of 118 GPa. Each 1% of volume changes a by 0.31%, b by 0.30% and c by 0.39%.", "The integral of the spin density's size, which is 0.58 μB per atom, changes by −5.31% when squeezed and by +4.72% when stretched, so d ln m/d ln V is 2.51."]}, "run_times": {"this_property": ["r²SCAN relaxation in a fixed cell, 6 runs (44 atoms, 140 k-points, spin-polarised): from 76 s (2 steps) to 3.5 min (4 steps) on 16 vCPUs, summing to 14 min."]}}